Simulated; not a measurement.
{"formula": "C16H13N3O5S", "space_group": "P-1", "property": "electric field gradients and quadrupole couplings", "method": {"name": "r²SCAN+rVV10", "program": "dft", "known_error": "In our tests on 74 crystals, 83 quadrupole couplings of various elements lay typically 10% from the measured ones, and within 25% four times in five, though small ones can be far off."}, "notes": ["The gradients are for atoms at rest. Vzz is the tensor's principal value of largest size. A coupling is the size of eQVzz/h, for the isotope's tabulated quadrupole moment Q (Stone, IAEA, INDC(NDS)-0833, 2021). A site's number counts its element's sites in the structure's order.", "Our tests had no ²H, and no ¹⁴N in a molecule. Where water or a CH₃, NH₃ or NH₄ group turns, a measured coupling is an average, and can be far smaller.", "The remaining notes are on the crystal's structure and ground state.", "In a crystal of molecules, the gap in r²SCAN+rVV10 was typically 35 to 45% narrower than by G₀W₀ in our tests."], "caution": "Some of these results are doubtful; see the notes after them.", "values": {"sites": {"C1": {"Vzz_1e21_V_per_m2": 3.04, "asymmetry": 0.04}, "C2": {"Vzz_1e21_V_per_m2": 3.12, "asymmetry": 0.59}, "C3": {"Vzz_1e21_V_per_m2": 3.3, "asymmetry": 0.2}, "C4": {"Vzz_1e21_V_per_m2": -3.62, "asymmetry": 0.8}, "C5": {"Vzz_1e21_V_per_m2": 3.41, "asymmetry": 0.3}, "C6": {"Vzz_1e21_V_per_m2": 3.82, "asymmetry": 0.17}, "C7": {"Vzz_1e21_V_per_m2": -3.0, "asymmetry": 0.69}, "C8": {"Vzz_1e21_V_per_m2": 2.12, "asymmetry": 0.65}, "C9": {"Vzz_1e21_V_per_m2": 3.21, "asymmetry": 0.09}, "C10": {"Vzz_1e21_V_per_m2": 4.35, "asymmetry": 0.05}, "C11": {"Vzz_1e21_V_per_m2": -3.05, "asymmetry": 0.77}, "C12": {"Vzz_1e21_V_per_m2": 3.21, "asymmetry": 0.31}, "C13": {"Vzz_1e21_V_per_m2": 2.11, "asymmetry": 0.8}, "C14": {"Vzz_1e21_V_per_m2": 3.85, "asymmetry": 0.03}, "C15": {"Vzz_1e21_V_per_m2": 3.19, "asymmetry": 0.16}, "C16": {"Vzz_1e21_V_per_m2": 3.33, "asymmetry": 0.28}, "H1": {"Vzz_1e21_V_per_m2": 2.87, "asymmetry": 0.04, "isotope": "2H", "quadrupole_coupling_size_MHz": 0.198, "highest_NQR_line_MHz": 0.151}, "H2": {"Vzz_1e21_V_per_m2": 2.87, "asymmetry": 0.03, "isotope": "2H", "quadrupole_coupling_size_MHz": 0.198, "highest_NQR_line_MHz": 0.15}, "H3": {"Vzz_1e21_V_per_m2": 2.82, "asymmetry": 0.02, "isotope": "2H", "quadrupole_coupling_size_MHz": 0.195, "highest_NQR_line_MHz": 0.148}, "H4": {"Vzz_1e21_V_per_m2": 2.83, "asymmetry": 0.1, "isotope": "2H", "quadrupole_coupling_size_MHz": 0.196, "highest_NQR_line_MHz": 0.152}, "H5": {"Vzz_1e21_V_per_m2": 2.77, "asymmetry": 0.07, "isotope": "2H", "quadrupole_coupling_size_MHz": 0.192, "highest_NQR_line_MHz": 0.147}, "H6": {"Vzz_1e21_V_per_m2": 2.88, "asymmetry": 0.04, "isotope": "2H", "quadrupole_coupling_size_MHz": 0.199, "highest_NQR_line_MHz": 0.151}, "H7": {"Vzz_1e21_V_per_m2": 2.89, "asymmetry": 0.04, "isotope": "2H", "quadrupole_coupling_size_MHz": 0.2, "highest_NQR_line_MHz": 0.152}, "H8": {"Vzz_1e21_V_per_m2": 2.76, "asymmetry": 0.04, "isotope": "2H", "quadrupole_coupling_size_MHz": 0.191, "highest_NQR_line_MHz": 0.145}, "H9": {"Vzz_1e21_V_per_m2": 2.82, "asymmetry": 0.04, "isotope": "2H", "quadrupole_coupling_size_MHz": 0.195, "highest_NQR_line_MHz": 0.148}, "H10": {"Vzz_1e21_V_per_m2": 2.69, "asymmetry": 0.08, "isotope": "2H", "quadrupole_coupling_size_MHz": 0.186, "highest_NQR_line_MHz": 0.143}, "H11": {"Vzz_1e21_V_per_m2": 2.84, "asymmetry": 0.03, "isotope": "2H", "quadrupole_coupling_size_MHz": 0.196, "highest_NQR_line_MHz": 0.148}, "H12": {"Vzz_1e21_V_per_m2": 2.78, "asymmetry": 0.03, "isotope": "2H", "quadrupole_coupling_size_MHz": 0.192, "highest_NQR_line_MHz": 0.146}, "H13": {"Vzz_1e21_V_per_m2": 2.81, "asymmetry": 0.08, "isotope": "2H", "quadrupole_coupling_size_MHz": 0.194, "highest_NQR_line_MHz": 0.15}, "O1": {"Vzz_1e21_V_per_m2": -22.0, "asymmetry": 0.7, "isotope": "17O", "quadrupole_coupling_size_MHz": 13.6, "highest_NQR_line_MHz": 3.78}, "O2": {"Vzz_1e21_V_per_m2": 11.9, "asymmetry": 0.17, "isotope": "17O", "quadrupole_coupling_size_MHz": 7.35, "highest_NQR_line_MHz": 2.19}, "O3": {"Vzz_1e21_V_per_m2": 12.1, "asymmetry": 0.22, "isotope": "17O", "quadrupole_coupling_size_MHz": 7.51, "highest_NQR_line_MHz": 2.23}, "O4": {"Vzz_1e21_V_per_m2": 12.4, "asymmetry": 0.17, "isotope": "17O", "quadrupole_coupling_size_MHz": 7.67, "highest_NQR_line_MHz": 2.29}, "O5": {"Vzz_1e21_V_per_m2": -22.2, "asymmetry": 0.67, "isotope": "17O", "quadrupole_coupling_size_MHz": 13.7, "highest_NQR_line_MHz": 3.83}, "N1": {"Vzz_1e21_V_per_m2": -9.69, "asymmetry": 0.27, "Vzz_axis": "at 57° to its shortest bond (to C)", "isotope": "14N", "quadrupole_coupling_size_MHz": 4.79, "highest_NQR_line_MHz": 3.92}, "N2": {"Vzz_1e21_V_per_m2": 2.17, "asymmetry": 0.1, "Vzz_axis": "at 87° to the line to its nearest atom, an H", "isotope": "14N", "quadrupole_coupling_size_MHz": 1.07, "highest_NQR_line_MHz": 0.832}, "N3": {"Vzz_1e21_V_per_m2": -2.64, "asymmetry": 0.03, "Vzz_axis": "at 61° to its shortest bond (to O)", "isotope": "14N", "quadrupole_coupling_size_MHz": 1.3, "highest_NQR_line_MHz": 0.99}, "S": {"Vzz_1e21_V_per_m2": -0.86, "asymmetry": 0.83, "isotope": "33S", "quadrupole_coupling_size_MHz": 1.45, "highest_NQR_line_MHz": 0.805}}}, "structure": {"cell": {"a": 5.82, "b": 7.24, "c": 17.636, "alpha": 78.03, "beta": 88.53, "gamma": 84.35}, "sites": [["C", "2i", 0.0109, 0.4071, 0.1867], ["C", "2i", 0.0213, 0.9079, 0.1399], ["C", "2i", 0.0773, 0.2543, 0.5022], ["C", "2i", 0.0731, 0.8345, 0.4439], ["C", "2i", 0.0779, 0.6128, 0.883], ["C", "2i", 0.1113, 0.643, 0.7444], ["C", "2i", 0.1504, 0.2123, 0.6597], ["C", "2i", 0.1654, 0.1823, 0.7445], ["C", "2i", 0.1603, 0.1335, 0.9015], ["C", "2i", 0.269, 0.3225, 0.5284], ["C", "2i", 0.2905, 0.6861, 0.8817], ["C", "2i", 0.3055, 0.3035, 0.6072], ["C", "2i", 0.3253, 0.7131, 0.7453], ["C", "2i", 0.3547, 0.1974, 0.8612], ["C", "2i", 0.3599, 0.2207, 0.7811], ["C", "2i", 0.4154, 0.7389, 0.8139], ["H", "2i", 0.015, 0.4267, 0.0632], ["H", "2i", 0.0436, 0.2692, 0.4412], ["H", "2i", 0.0383, 0.6271, 0.6906], ["H", "2i", 0.1427, 0.926, 0.3295], ["H", "2i", 0.1735, 0.9635, 0.1102], ["H", "2i", 0.1746, 0.4657, 0.1878], ["H", "2i", 0.15, 0.1168, 0.9639], ["H", "2i", 0.2258, 0.8932, 0.4585], ["H", "2i", 0.3895, 0.3899, 0.4863], ["H", "2i", 0.4501, 0.362, 0.628], ["H", "2i", 0.4229, 0.1998, 0.1854], ["H", "2i", 0.4981, 0.2313, 0.8921], ["H", "2i", 0.51, 0.2693, 0.7483], ["O", "2i", 0.2782, 0.6616, 0.0144], ["O", "2i", 0.3343, 0.8068, 0.5951], ["O", "2i", 0.3552, 0.4161, 0.3394], ["O", "2i", 0.375, 0.0827, 0.3316], ["O", "2i", 0.4276, 0.221, 0.0484], ["N", "2i", 0.0212, 0.8828, 0.2168], ["N", "2i", 0.0318, 0.853, 0.3683], ["N", "2i", 0.3871, 0.7104, 0.9539], ["S", "2i", 0.4961, 0.7601, 0.6593]], "relaxed_in": "r²SCAN+rVV10", "starting_structure": "a measured one from the Crystallography Open Database"}, "ground_state": {"method": "r²SCAN+rVV10", "program": "dft", "energy_above_hull_meV_per_atom": 313, "magnetic_order": "none"}, "notes_on_the_results": {"notes": ["By Löwdin's projections, N1's p orbital along the axis of Vzz holds 1.62 electrons, and the two across it 1.14 each on average; N2's p orbital along the axis of Vzz holds 1.19 electrons, and the two across it 1.36 each on average; N3's p orbital along the axis of Vzz holds 1.13 electrons, and the two across it 1.06 each on average. These counts move charge from anions to cations, so they compare only between sites with like neighbours, and to about 0.03 electron. In our tests such counts followed large changes of a gradient, but not always those of about 10%.", "Where the asymmetry is near 1, Vzz's sign and axis say little.", "The remaining notes are on the crystal's structure and ground state.", "Its volume ends 7% smaller than in the measured structure from which it began. The calculation leaves out thermal and zero-point expansion."]}, "run_times": {"this_property": ["r²SCAN+rVV10 single point with electric field gradients (76 atoms, 60 k-points): 37 s on 16 vCPUs (Intel Xeon).", "r²SCAN+rVV10 single point (76 atoms, 60 k-points): 72 s on 16 vCPUs (Intel Xeon).", "Together these used 29 vCPU-minutes."]}}